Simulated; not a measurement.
{"formula": "Cu2MoTe4", "space_group": "I-42m", "property": "spin–orbit splittings at the band edges", "method": {"name": "r²SCAN with spin–orbit coupling", "program": "dft", "known_error": "In our tests on 11 semiconductors with no atom heavier than tellurium, r²SCAN's split-off energies were typically 5% under the measured ones (in Carrier and Wei, arXiv:cond-mat/0403409), while its gaps are usually too narrow, and its spin splittings have had only one test against measurement (Sakano et al., arXiv:1205.3005)."}, "notes": ["The bands, and so the gap, were made self-consistent with spin–orbit coupling, with no atom moved.", "Coordinates of k are in the reciprocal axes of the conventional cell.", "The remaining notes are on the crystal's structure and ground state.", "r²SCAN+rVV10 puts Cu's and Ag's filled d levels too high, so such a compound's gap is typically 0.6 to 1.1 eV too narrow, and can close."], "caution": "Some of these results are doubtful; see the notes after them.", "structure": {"cell": {"a": 5.726, "c": 11.769}, "sites": [["Cu", "4c", 0, 0.5, 0], ["Mo", "2a", 0, 0, 0], ["Te", "8i", 0.2514, 0.2514, 0.1331]], "relaxed_in": "r²SCAN+rVV10", "starting_structure": "a guess, made by putting other elements into a structure that a learned potential had relaxed, and scaling its cell"}, "values": {"r²SCAN_gap_without_the_coupling_eV": 0.5, "r²SCAN_gap_with_the_coupling_eV": 0.42, "valence_top_at": "near k = (0.51, 0.48, 0.01)", "conduction_bottom_at": "zone-boundary point k = (0, 0, 1)", "valence_spin_splitting_meV": 22, "valence_spin_splitting_coefficient_α_eV_Å": 0.46, "conduction_spin_splitting_meV": 0, "conduction_spin_splitting_coefficient_α_eV_Å": "under 0.05"}, "ground_state": {"method": "r²SCAN+rVV10", "program": "dft", "energy_above_hull_meV_per_atom": 53, "magnetic_order": "none"}, "notes_on_the_results": {"notes": ["r²SCAN's gap with the coupling, 0.42 eV, is well under HSE06's with spin–orbit coupling, 0.70, which can make the spin splittings many times too large.", "Without the coupling, neither edge is a threefold level that lies clear of the other bands, so no split-off energy is given.", "Spins at the valence edge: the band's two branches lie 22 meV apart. The edge lies 0.026 Å⁻¹ from the zone-boundary point k = (0.5, 0.5, 0), where time reversal makes them meet, and 4.6 meV higher than the band there. Near that point they part by 2αk, with a linear coefficient α of 0.46 eV Å along [1 −1 0], 0.09 along [1 1 0], and next to nothing at right angles to both. The spins circle round the point at right angles to k, in Rashba's pattern. Their component along any one axis makes up at most 53% of their squared length, with each direction of k weighted by its splitting squared. Rashba's pattern makes up 100% of the spins' squared length, with the same weights.", "Spins at the conduction edge: the band's two branches lie within 1 meV of each other. Near the zone-boundary point k = (0, 0, 1) they have no splitting that is linear in k, or one with a coefficient under 0.05 eV Å."]}, "run_times": {"this_property": ["r²SCAN single point, 2 runs (7 atoms): 9 s (75 k-points) and 15 s (200 k-points) on 4 vCPUs (AMD EPYC).", "r²SCAN single point with band energies, 2 runs (7 atoms, 147 k-points): 12 s (bands at 7 k-points) and 22 s (bands at 71 k-points) on 4 vCPUs (AMD EPYC).", "r²SCAN+SOC single point with band energies (7 atoms, 75 k-points, with a search for the band edges over many further k-points): 29 s on 16 vCPUs (AMD EPYC).", "Together these used 12 vCPU-minutes."]}}